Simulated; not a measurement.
{"series": "insertion in a surface bond, as the face changes (reaction: SiH₂(g) + H* → SiH₃*; crystal: Si; cover of the other sites: H)", "what_changes": "the face", "about": "These values are gathered from the members' own records, and the series may have further members that aren't given here. A pair of members is compared in the methods that have both. The methods disagree on it if two put it in opposite orders, each by more than any stated margin, and it's otherwise too close to tell if one is within that margin. Signs are counted likewise. A percentage is null where the mean size is within the margin. Agreement between methods doesn't show that they're right.", "quantities": [{"quantity": "the largest rise on the whole way from the reactants to the products, any desorption included, in eV", "methods_and_checks": ["Plane-wave PAW DFT on slabs in the DFT code, with no zero-point terms. A learned potential proposed the structures, r²SCAN+rVV10 converged them, and any other method is a single point on those. This sort of step hasn't been checked against measurements. Where 17 of our saddles' energies from the gas were set against experiments, mostly for small molecules on silicon and metals, r²SCAN+rVV10 was off by 0.38 eV on average (70% of their mean size), and too low in 16. On the same structures the error was 0.30 eV (55%) in rev-vdW-DF2, 0.28 eV (51%) in RPBE. RPBE has no dispersion term, so can put a state that dispersion binds, as it does a large adsorbed molecule, far too high. The methods' agreement is therefore also counted without it. A value “on a cluster” is a hybrid's on the slab, corrected to the named method on a cluster that is cut from it, and so isn't independent of that hybrid's."], "members": [{"member": "(001)-2×1 with rebonded SB steps, at a surface Si atom that is rebonded to a step", "note": "No saddle was found. Its own record lists a doubt.", "r²SCAN+rVV10": 0.0}, {"member": "(001)-2×1 with unrebonded SB steps, at a surface Si atom at a step's edge", "note": "A path with no barrier was found. The rise from the adsorbed complex is unknown."}, {"member": "(001)-2×1, at a surface Si atom", "note": "No saddle was found. Its own record lists a doubt.", "r²SCAN+rVV10": 0.0}, {"member": "(110), at a surface Si atom", "note": "A path with no barrier was found. The rise from the adsorbed complex is unknown."}, {"member": "(111), at a surface Si atom", "note": "No saddle was found. Its own record lists a doubt.", "r²SCAN+rVV10": 0.0}]}, {"quantity": "the reaction energy, in eV", "methods_and_checks": ["Plane-wave PAW DFT on slabs in the DFT code, with no zero-point terms. A learned potential proposed the structures, r²SCAN+rVV10 converged them, and any other method is a single point on those. This sort of step hasn't been checked against measurements. Where 17 of our saddles' energies from the gas were set against experiments, mostly for small molecules on silicon and metals, r²SCAN+rVV10 was off by 0.38 eV on average (70% of their mean size), and too low in 16. On the same structures the error was 0.30 eV (55%) in rev-vdW-DF2, 0.28 eV (51%) in RPBE. RPBE has no dispersion term, so can put a state that dispersion binds, as it does a large adsorbed molecule, far too high. The methods' agreement is therefore also counted without it. A value “on a cluster” is a hybrid's on the slab, corrected to the named method on a cluster that is cut from it, and so isn't independent of that hybrid's."], "members": [{"member": "(001)-2×1 with rebonded SB steps, at a surface Si atom that is rebonded to a step", "note": "Its own record lists a doubt.", "r²SCAN+rVV10": -2.97, "CCSD(T) on a cluster": -2.73, "HSE06-D3(BJ)": -3.03, "rev-vdW-DF2": -2.75, "RPBE": -2.48, "ωB97M-V": -2.67}, {"member": "(001)-2×1 with unrebonded SB steps, at a surface Si atom at a step's edge", "note": "Its own record lists a doubt.", "r²SCAN+rVV10": -2.82, "CCSD(T) on a cluster": -2.61, "HSE06-D3(BJ)": -2.91, "rev-vdW-DF2": -2.58, "RPBE": -2.16, "ωB97M-V": -2.55}, {"member": "(001)-2×1, at a surface Si atom", "note": "Its own record lists a doubt.", "r²SCAN+rVV10": -2.98, "CCSD(T) on a cluster": -2.74, "HSE06-D3(BJ)": -3.04, "rev-vdW-DF2": -2.75, "RPBE": -2.47, "ωB97M-V": -2.68}, {"member": "(110), at a surface Si atom", "note": "Its own record lists a doubt.", "r²SCAN+rVV10": -2.89, "CCSD(T) on a cluster": -2.66, "HSE06-D3(BJ)": -2.95, "rev-vdW-DF2": -2.65, "RPBE": -2.28, "ωB97M-V": -2.6}, {"member": "(111), at a surface Si atom", "note": "Its own record lists a doubt.", "r²SCAN+rVV10": -2.99, "CCSD(T) on a cluster": -2.77, "HSE06-D3(BJ)": -3.06, "rev-vdW-DF2": -2.77, "RPBE": -2.44, "ωB97M-V": -2.71}], "agreement": {"margin": 0.03, "all methods but CCSD(T) on a cluster and RPBE": {"on_each_member's_sign": {"agree": 5, "disagree": 0}, "on_each_pair's_order": {"agree": 7, "disagree": 0, "too_close_to_tell": 3}}, "all methods": {"on_each_member's_sign": {"agree": 5, "disagree": 0}, "on_each_pair's_order": {"agree": 7, "disagree": 1, "too_close_to_tell": 2}}, "HSE06-D3(BJ) against r²SCAN+rVV10": {"on_each_member's_sign": {"agree": 5, "disagree": 0}, "on_each_pair's_order": {"agree": 7, "disagree": 0, "too_close_to_tell": 3}, "mean_difference": -0.068, "mean_absolute_difference_as_percent_of_the_mean_size": 2.3, "mean_absolute_difference_in_changes_between_members_as_percent_of_their_mean_size": 16.3}, "rev-vdW-DF2 against r²SCAN+rVV10": {"on_each_member's_sign": {"agree": 5, "disagree": 0}, "on_each_pair's_order": {"agree": 7, "disagree": 0, "too_close_to_tell": 3}, "mean_difference": 0.23, "mean_absolute_difference_as_percent_of_the_mean_size": 7.8, "mean_absolute_difference_in_changes_between_members_as_percent_of_their_mean_size": 14.0}, "ωB97M-V against r²SCAN+rVV10": {"on_each_member's_sign": {"agree": 5, "disagree": 0}, "on_each_pair's_order": {"agree": 7, "disagree": 0, "too_close_to_tell": 3}, "mean_difference": 0.288, "mean_absolute_difference_as_percent_of_the_mean_size": 9.8, "mean_absolute_difference_in_changes_between_members_as_percent_of_their_mean_size": 18.6}, "CCSD(T) on a cluster against r²SCAN+rVV10": {"on_each_member's_sign": {"agree": 5, "disagree": 0}, "on_each_pair's_order": {"agree": 7, "disagree": 0, "too_close_to_tell": 3}, "mean_difference": 0.228, "mean_absolute_difference_as_percent_of_the_mean_size": 7.8, "mean_absolute_difference_in_changes_between_members_as_percent_of_their_mean_size": 18.6}, "RPBE against r²SCAN+rVV10": {"on_each_member's_sign": {"agree": 5, "disagree": 0}, "on_each_pair's_order": {"agree": 7, "disagree": 0, "too_close_to_tell": 3}, "mean_difference": 0.564, "mean_absolute_difference_as_percent_of_the_mean_size": 19.2, "mean_absolute_difference_in_changes_between_members_as_percent_of_their_mean_size": 102.3}}}, {"quantity": "the adsorption energy, in eV", "methods_and_checks": ["Plane-wave PAW DFT on slabs in the DFT code, with no zero-point terms. A learned potential proposed the structures, r²SCAN+rVV10 converged them, and any other method is a single point on those. This sort of step hasn't been checked against measurements. Where 17 of our saddles' energies from the gas were set against experiments, mostly for small molecules on silicon and metals, r²SCAN+rVV10 was off by 0.38 eV on average (70% of their mean size), and too low in 16. On the same structures the error was 0.30 eV (55%) in rev-vdW-DF2, 0.28 eV (51%) in RPBE. RPBE has no dispersion term, so can put a state that dispersion binds, as it does a large adsorbed molecule, far too high. The methods' agreement is therefore also counted without it. A value “on a cluster” is a hybrid's on the slab, corrected to the named method on a cluster that is cut from it, and so isn't independent of that hybrid's."], "members": [{"member": "(001)-2×1 with unrebonded SB steps, at a surface Si atom at a step's edge", "note": "Its own record lists a doubt.", "r²SCAN+rVV10": -1.18, "CCSD(T) on a cluster": -0.86, "HSE06-D3(BJ)": -1.26, "rev-vdW-DF2": -1.09, "RPBE": -0.56, "ωB97M-V": -0.9}, {"member": "(110), at a surface Si atom", "note": "Its own record lists a doubt.", "r²SCAN+rVV10": -1.18, "CCSD(T) on a cluster": -0.82, "HSE06-D3(BJ)": -1.22, "rev-vdW-DF2": -1.08, "RPBE": -0.64, "ωB97M-V": -0.84}], "agreement": {"margin": 0.03, "all methods but CCSD(T) on a cluster and RPBE": {"on_each_member's_sign": {"agree": 2, "disagree": 0}, "on_each_pair's_order": {"agree": 0, "disagree": 0, "too_close_to_tell": 1}}, "all methods": {"on_each_member's_sign": {"agree": 2, "disagree": 0}, "on_each_pair's_order": {"agree": 0, "disagree": 1}}, "HSE06-D3(BJ) against r²SCAN+rVV10": {"on_each_member's_sign": {"agree": 2, "disagree": 0}, "on_each_pair's_order": {"agree": 0, "disagree": 0, "too_close_to_tell": 1}, "mean_difference": -0.06, "mean_absolute_difference_as_percent_of_the_mean_size": 5.1, "mean_absolute_difference_in_changes_between_members_as_percent_of_their_mean_size": null}, "rev-vdW-DF2 against r²SCAN+rVV10": {"on_each_member's_sign": {"agree": 2, "disagree": 0}, "on_each_pair's_order": {"agree": 0, "disagree": 0, "too_close_to_tell": 1}, "mean_difference": 0.095, "mean_absolute_difference_as_percent_of_the_mean_size": 8.1, "mean_absolute_difference_in_changes_between_members_as_percent_of_their_mean_size": null}, "ωB97M-V against r²SCAN+rVV10": {"on_each_member's_sign": {"agree": 2, "disagree": 0}, "on_each_pair's_order": {"agree": 0, "disagree": 0, "too_close_to_tell": 1}, "mean_difference": 0.31, "mean_absolute_difference_as_percent_of_the_mean_size": 26.3, "mean_absolute_difference_in_changes_between_members_as_percent_of_their_mean_size": null}, "CCSD(T) on a cluster against r²SCAN+rVV10": {"on_each_member's_sign": {"agree": 2, "disagree": 0}, "on_each_pair's_order": {"agree": 0, "disagree": 0, "too_close_to_tell": 1}, "mean_difference": 0.34, "mean_absolute_difference_as_percent_of_the_mean_size": 28.8, "mean_absolute_difference_in_changes_between_members_as_percent_of_their_mean_size": null}, "RPBE against r²SCAN+rVV10": {"on_each_member's_sign": {"agree": 2, "disagree": 0}, "on_each_pair's_order": {"agree": 0, "disagree": 0, "too_close_to_tell": 1}, "mean_difference": 0.58, "mean_absolute_difference_as_percent_of_the_mean_size": 49.2, "mean_absolute_difference_in_changes_between_members_as_percent_of_their_mean_size": null}}}]}